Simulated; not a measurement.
{"formula": "MoNi14Al", "space_group": "P4/mmm", "property": "electric field gradients and quadrupole couplings", "method": {"name": "r²SCAN", "program": "our DFT code", "known_error": "In our tests on 74 crystals, none a known magnet or with a U, 83 quadrupole couplings lay typically 10% from the measured ones, but small ones can be far off, and in four salts with nearly degenerate d orbitals Fe's Mössbauer splittings were mostly 1.6 to 3 times too large."}, "notes": ["The gradients are for atoms at rest. Vzz is the tensor's principal value of largest size. A coupling is the size of eQVzz/h, for the isotope's tabulated quadrupole moment Q (Stone, IAEA, INDC(NDS)-0833, 2021). A site's number counts its element's sites in the structure's order.", "The gradients are those of the magnetic state, whose order, uneven filling of the orbitals or slight distortion can give a site a gradient or an asymmetry that the structure's symmetry forbids. Where it makes a site's atoms differ, the largest is given. An NQR line leaves out the hyperfine field of that order, which would split it.", "The remaining notes are on the crystal's structure and ground state.", "r²SCAN can give a metal moments that are too large, or that the real one lacks, and can choose the wrong order."], "caution": "Some of these results are doubtful; see the notes after them.", "values": {"sites": {"Mo": {"Vzz_1e21_V_per_m2": -0.95, "asymmetry": 0.0, "isotope": "95Mo", "quadrupole_coupling_size_MHz": 0.508, "highest_NQR_line_MHz": 0.152}, "Ni1": {"Vzz_1e21_V_per_m2": 2.67, "asymmetry": 0.0, "isotope": "61Ni", "quadrupole_coupling_size_MHz": 10.5, "highest_NQR_line_MHz": 5.23}, "Ni2": {"Vzz_1e21_V_per_m2": -2.47, "asymmetry": 0.0, "isotope": "61Ni", "quadrupole_coupling_size_MHz": 9.67, "highest_NQR_line_MHz": 4.83}, "Ni3": {"Vzz_1e21_V_per_m2": -1.97, "asymmetry": 0.0, "isotope": "61Ni", "quadrupole_coupling_size_MHz": 7.73, "highest_NQR_line_MHz": 3.87}, "Ni4": {"Vzz_1e21_V_per_m2": 2.82, "asymmetry": 0.85, "isotope": "61Ni", "quadrupole_coupling_size_MHz": 11.0, "highest_NQR_line_MHz": 6.14}, "Ni5": {"Vzz_1e21_V_per_m2": 0.63, "asymmetry": 0.37, "isotope": "61Ni", "quadrupole_coupling_size_MHz": 2.46, "highest_NQR_line_MHz": 1.26}, "Al": {"Vzz_1e21_V_per_m2": -0.14, "asymmetry": 0.0, "Vzz_axis": "along c", "isotope": "27Al", "quadrupole_coupling_size_MHz": 0.483, "highest_NQR_line_MHz": 0.145}}}, "structure": {"cell": {"a": 4.981, "c": 7.027}, "sites": [["Mo", "1a", 0, 0, 0], ["Ni", "1b", 0, 0, 0.5], ["Ni", "1d", 0.5, 0.5, 0.5], ["Ni", "2e", 0, 0.5, 0.5], ["Ni", "2f", 0, 0.5, 0], ["Ni", "8r", 0.2507, 0.2507, 0.2548], ["Al", "1c", 0.5, 0.5, 0]], "relaxed_in": "r²SCAN", "starting_structure": "a calculated one from the Alexandria database"}, "ground_state": {"method": "r²SCAN", "program": "our DFT code", "energy_above_hull_meV_per_atom": 31, "magnetic_order": "ferromagnetic"}, "notes_on_the_results": {"notes": ["By Löwdin's projections, Al's p orbital along the axis of Vzz holds 0.92 electrons, and the two across it 0.91 each on average. These counts move charge from anions to cations, so they compare only between sites with like neighbours, and to about 0.03 electron. In our tests an imbalance of under 0.2 electron followed the gradient poorly.", "The gradient at Ni1, Ni2, Ni3, Ni4 and Ni5 is less sure than the known error says. In our repeats of gradients over 0.3 × 10²¹ V/m² that passed our other checks, our DFT code's and VASP's sizes differed by over a quarter at 17 of 48 sites of Ni and 12 of 44 of Ir, against 4% of all others.", "At Mo, Ni1, Ni2, Ni3, Ni4 and Ni5, a coarser mesh of k-points may change the gradient by up to a quarter, or by 0.04 × 10²¹ V/m² where it is small.", "Where the asymmetry is near 1, Vzz's sign and axis say little."]}, "run_times": {"this_property": ["Our DFT code, r²SCAN single point with electric field gradients, 2 runs (16 atoms, spin-polarised): 33 s (490 k-points) and 64 s (1,134 k-points) on 16 vCPUs (AMD EPYC).", "Our DFT code, r²SCAN single point (16 atoms, 1,176 k-points, spin-polarised): 86 s on 16 vCPUs (AMD EPYC).", "Together these used 49 vCPU-minutes."]}}